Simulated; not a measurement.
{"formula": "Ba2GdMoO6", "space_group": "C2/m", "property": "surface energy and band edges", "of": {"face": "(1 1 0)", "terminations": ["Gd, with BaO2 at 1.23 Å beneath it as cut", "BaO2, with O at 0.21 Å beneath it as cut"]}, "method": {"name": "r²SCAN+U (U = 2.7 eV on Mo) on a slab", "program": "dft"}, "notes": ["The cut breaks 19.3 Ba–O (2.85 to 3.19 Å) and 9.7 Gd–O (2.26 to 2.29 Å) bonds per nm², for the two new faces together.", "The slab's two sides differ, so its energy and stress are their means, and any pair of numbers is in the order of the terminations.", "With a U, the d or f electrons at a face may have several states, and no other was sought.", "The slab is bare and stoichiometric. A learned potential (PET-OMat, with Tb for Gd) chose its cut.", "The remaining notes are on the crystal's structure and ground state.", "The gap in r²SCAN+U may be too narrow, but a U on Mo or W can also open a gap in a crystal that is really a metal.", "r²SCAN+U can choose the wrong magnetic order, or give one to a crystal that really has none."], "caution": "Some of these results are doubtful; see the notes after them.", "values": {"mean_surface_energy_J_per_m2": null, "ionisation_energy_eV": null, "electron_affinity_eV": null}, "structure": {"cell": {"a": 8.336, "b": 8.566, "c": 5.948, "beta": 134.45}, "sites": [["Ba", "4g", 0, 0.2516, 0], ["Gd", "2c", 0, 0, 0.5], ["Mo", "2d", 0, 0.5, 0.5], ["O", "4h", 0, 0.2642, 0.5], ["O", "4i", 0.2419, 0, 0.438], ["O", "4i", 0.2963, 0, 0.0289]], "relaxed_in": "r²SCAN+U (U = 2.7 eV on Mo)", "starting_structure": "a calculated one from the Materials Project", "slab": {"atoms": 100, "thickness_A": 24.4, "surface_cell": {"a": 5.95, "b": 10.43, "gamma": 90.6}}}, "ground_state": {"method": "r²SCAN+U", "program": "dft", "energy_above_hull_meV_per_atom": 0, "magnetic_order": "antiferromagnetic"}, "notes_on_the_results": {"notes": ["Those differ slightly, which adds to the error of any difference between the runs, and can by itself fail a check.", "As cut, the slab has an electric field inside, from a polar cut or from charge that passes between its sides, and it wasn't relaxed. Another termination of this face needn't have one. Such a field tilts a slab's levels, and makes its energy depend on its thickness. So its figures are unreliable, and none is given as a value.", "The remaining notes are on the crystal's structure and ground state.", "The crystal's relaxation began in space group P-1 with 10 atoms in the primitive cell, and ended within 0.03 Å of the higher symmetry of space group C2/m."], "on_the_method": {"known_error": "None applies, since it gives no value."}}, "run_times": {"this_property": ["The learned potential PET-OMat, first guess at the structure, which DFT may not use (20 atoms): 8 s on 4 vCPUs (AMD EPYC).", "The learned potential PET-OMat, screening and relaxations of candidate slabs, 4 runs: from 58 s (at most 96 atoms, 1 face) to 4.9 min (at most 96 atoms, 11 faces) on 16 vCPUs, summing to 12 min.", "r²SCAN+U single point, 14 runs (spin-polarised): from 11 s (20 atoms, 128 k-points) to 16 min (60 atoms, 60 k-points, cell with vacuum) on 16 vCPUs, summing to 51 min.", "r²SCAN+U single point (100 atoms, 60 k-points, spin-polarised, cell with vacuum): 28 min on 32 vCPUs (Intel Xeon).", "r²SCAN+U relaxation in a fixed cell, 8 runs (spin-polarised): from 47 s (20 atoms, 100 k-points, 6 steps) to 10 min (40 atoms, 16 k-points, cell with vacuum, 12 steps) on 16 vCPUs, summing to 40 min.", "r²SCAN+U single point with band energies, 4 runs (spin-polarised): from 10 s (20 atoms, 24 k-points, bands at 1 k-point) to 5.2 min (60 atoms, 25 k-points, bands at 38 k-points, cell with vacuum) on 16 vCPUs, summing to 11 min.", "HSE06 single point with band energies, 2 runs (20 atoms, 24 k-points, bands at 4 k-points, spin-polarised): 50 to 68 s each on 16 vCPUs (Intel Xeon).", "PBEsol+U single point, 2 runs (20 atoms, 8 k-points, spin-polarised): 9 to 11 s each on 4 vCPUs (AMD EPYC).", "PBEsol+U search for the lowest filling of the orbitals (20 atoms, 8 k-points, spin-polarised, light settings): 2.2 min on 4 vCPUs (AMD EPYC).", "HSE06 single point (40 atoms, 9 k-points, spin-polarised, cell with vacuum): 23 min on 16 vCPUs (AMD EPYC).", "r²SCAN+U relaxation in a fixed cell (60 atoms, 12 k-points, spin-polarised, cell with vacuum, 19 steps): 2.5 h on 16 vCPUs (Intel Xeon).", "HSE06 single point, unfinished (60 atoms, 4 k-points, spin-polarised, cell with vacuum): 10 h on 16 vCPUs (Intel Xeon).", "Together these used 252 vCPU-hours.", "These runs were for 4 cuts of its faces together."]}}